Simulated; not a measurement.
{"formula": "Cs2NaFeCl6", "space_group": "Fm-3m", "property": "the optical frequencies, with the atoms that move in each", "method": {"name": "lattice dynamics at Γ, starting from the crystal as relaxed in LAK", "program": "VASP 6.6.1", "run_in": "LAK", "as_run": ["VASP calculated the vibrations at Γ from displacements in LAK, for the relaxed crystal, in its magnetic order."], "in_general": "The harmonic frequencies at the zone centre of the primitive cell are calculated in the ground state's own method and magnetic order, for a metal or an insulator. They leave out the longitudinal shift, anharmonicity and the rest of the zone, so they can't show that a crystal is stable. Against 15 or more crystals' measurements, r²SCAN's and HSE06's highest frequency was typically 2 or 3% off, more if soft. Our DFT code gives the force constants, or VASP the forces on displaced atoms, from which our own scripts take them. The scripts impose the crystal's symmetry and the acoustic sum rule, and find the modes."}, "notes": ["VASP calculated the vibrations at Γ from displacements in LAK, for the relaxed crystal, in its magnetic order."], "values": {"lowest_optical_vibration_at_Γ_in_cm⁻¹": 58, "highest_vibration_at_Γ_without_the_longitudinal_shift_in_cm⁻¹": 293}, "structure": {"cell": {"a": 10.327}, "sites": [["Cs", "8c", 0.25, 0.25, 0.25], ["Na", "4a", 0, 0, 0], ["Fe", "4b", 0.5, 0.5, 0.5], ["Cl", "24e", 0.2661, 0, 0]], "relaxed_in": "LAK", "starting_structure": "a measured one from the Crystallography Open Database"}, "notes_on_the_results": {"notes": ["Optical vibrations at Γ in cm⁻¹, each with the element that has the largest share of its kinetic energy: 58 (×3, 98% Cs), 63 (×3, 100% Cl), 77 (×3, 51% Cs), 114 (×3, 100% Cl), 136 (×3, 46% Na), 165 (×3, 98% Cl), 175 (×2, 100% Cl), 196 (×3, 43% Na), 250 (×3, 66% Cl), 293 (100% Cl). In a polar crystal these are the transverse frequencies.", "Each element's frequency in cm⁻¹, if one of its atoms moved in every primitive cell, all in step, with the other atoms held, as a root mean square over sites and directions: Cs 59, Na 160, Fe 191 and Cl 159. The root mean square of all the frequencies at Γ, with the three acoustic ones as zero, is 149 cm⁻¹."]}, "run_times": {"this_calculation": ["VASP, LAK forces in one displaced cell for Γ phonons, 10 runs (10 atoms, 4×4×4 k-mesh, spin-polarised): 4.0 to 17 min each on 16 vCPUs, summing to 63 min."]}}